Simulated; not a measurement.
{"pair": "I–Os", "atomic_numbers": [53, 76], "series": ["Short-range repulsion between I and another atom", "Short-range repulsion between Os and another atom"], "about": "The energy of two neutral atoms as they're pushed together, over that of the separate atoms in the same method. It sets how an ion scatters and slows in plasma etching, sputtering and implantation. Each value is that of the lowest electronic state found with the nuclei at rest. A real collision can be too fast to stay in that state, and can eject electrons, and in a solid the neighbours change the last few eV.", "method": "All-electron calculations in PySCF, spin-unrestricted, with scalar relativity (spin-free X2C), Gaussian nuclei, density fitting and no spin–orbit coupling. The basis is Dyall's uncontracted all-electron triple-zeta one, to which we added even-tempered diffuse functions, and d and f functions in its gaps. It has no counterpoise correction. Of the functionals, r²SCAN is the main one, and only ωB97M-V has a term for dispersion.", "search": "At each distance r²SCAN searched the spins and the numbers of filled σ, π, δ and φ orbitals, in the like double-zeta basis, with real orbitals and the symmetry C2v. It moved one electron at a time, tried the neighbouring distances' configurations and orbitals, and tried opposite spins on the two atoms. The other methods ranked up to twelve of its configurations within 2 eV of its lowest, in that basis. Its own lowest few and each of theirs were then run in the triple-zeta basis, where each method gives its lowest. They all start from r²SCAN's orbitals, so they can miss a state that it puts higher or lacks, as where Hartree–Fock would part the two spins further, or slide into another of the same symmetry. No solution's stability was tested, so one may be a saddle point, and too high. For each free atom, up to eight within 2 eV were run in every method. A d-block atom was also run from every high-spin filling of its s and d orbitals, and of their hybrids. Under about 100 eV, Hartree–Fock then made a like search of its own for the pair, and gives the lower of its two results. MP2 and CCSD(T) weren't run on that search's states.", "correlated_methods": "CCSD(T) is unrestricted MP2 in the triple-zeta basis, plus the difference between CCSD(T) and MP2 in the double-zeta one, without its highest empty orbitals. For the pair it's the lowest over the configurations that are lowest in r²SCAN, ωB97M-V or MP2. A run with an amplitude over 0.6 has broken down, and isn't counted, for the pair or for an atom. CCSD(T) also needs the same Hartree–Fock determinant in both bases. So under 100 eV it isn't given where a jump in the difference between their MP2 correlation energies suggests otherwise, as at about 0.2% of points. MP2 and CCSD(T) correlate the outer 15 of the 129 electrons, and are given only at distances where a gap still lies between those and the rest. In MP2 tests of four heavy pairs that freeze shallow shells, that raised the repulsion by up to 4% at 20 to 110 eV, and by up to 16% at a few eV.", "formulas": "ZBL, Kr–C and Molière aren't calculations of this pair. They're the general screened Coulomb formulas that simulators of sputtering and implantation use, with the last two on Firsov's screening length, as in SDTrimSP's manual (Mutzke et al., report IPP 2019-02).", "numerical_checks": "A sample of 89 pairs was searched again, about twice as widely. Atoms with open d shells are the hardest to search, and there is one such atom in 39 of those pairs, and two in 14. Of the sample's 1845 distances, the second search was over 0.05 eV lower at 5 (at worst by 0.08 eV, for Mg–La at 2.2 Å, or 4% of its energy of 2.11 eV), and the first at 4 (at worst by 0.12 eV, for Br–Zr at 2 Å, or 7.1% of its energy of -1.67 eV). At 24 test geometries of 12 pairs, a much finer grid, exact integrals on the same density, and dropping fewer nearly dependent functions each moved r²SCAN's repulsion by at most 0.004 eV, and at most 0.7%.", "lab_check": "This sort of pair hasn't been checked against measurements, which we have only for pairs of noble gases. Pairs of noble gases missed our check against 26 curves of 14 pairs, which were fitted to the scattering of fast beams between 1954 and 1974, and mostly come from one review (Leonas, Sov. Phys. Usp. 15, 266 (1973)). At the middles of those curves, from 0.4 to 78 eV, r²SCAN's closest approach is off by a mean 5.4% (the mark was 5%, the signed mean is +3.7% and the worst 13%), CCSD(T)'s by 5.4% and the ZBL formula's by 9.7%. In its changes between pairs, of a mean 0.61 Å, r²SCAN is off by 21% (the mark was a third), with the right sign in 219 of the 222 over 0.1 Å.", "doubts": ["All the methods lack spin–orbit coupling, which is strong in Os. In rough tests of six pairs with W, Pt, Pb or Bi (smeared r²SCAN without spin, in the double-zeta basis), it raised the repulsion by 8 to 48% at 2 to 5 eV, and moved it by up to 5% near 35 eV, and by at most 0.6% over 200 eV. So the last few eV are probably too low, and the free atom's spin needn't be the real one's."], "free_atoms_in_r²SCAN": {"I": {"spin": 1, "highest_filled_level_eV": -7.0}, "Os": {"spin": 4, "highest_filled_level_eV": -5.02}}, "energies_eV": [{"distance_Å": 0.4, "r²SCAN": 8614.4, "LDA": 8592.3, "PBE0": 8608.8, "ωB97M-V": 8613.9, "Hartree–Fock": 8623.9, "ZBL": 9589.3, "Kr–C": 8313.8, "Molière": 10100.8}, {"distance_Å": 0.45, "r²SCAN": 5980.5, "LDA": 5962.4, "PBE0": 5976.9, "ωB97M-V": 5981.1, "Hartree–Fock": 5991.2, "ZBL": 6748.9, "Kr–C": 5774.7, "Molière": 7287.4}, {"distance_Å": 0.5, "r²SCAN": 4298.5, "LDA": 4283.4, "PBE0": 4296.1, "ωB97M-V": 4299.6, "Hartree–Fock": 4309.4, "MP2": 4305.1, "CCSD(T)": 4306.0, "ZBL": 4859.3, "Kr–C": 4102.5, "Molière": 5336.4}, {"distance_Å": 0.6, "r²SCAN": 2383.0, "LDA": 2370.9, "PBE0": 2382.0, "ωB97M-V": 2385.1, "Hartree–Fock": 2396.5, "MP2": 2392.3, "CCSD(T)": 2393.0, "ZBL": 2655.7, "Kr–C": 2183.9, "Molière": 2954.1}, {"distance_Å": 0.7, "r²SCAN": 1373.4, "LDA": 1363.4, "PBE0": 1372.9, "ωB97M-V": 1375.3, "Hartree–Fock": 1386.6, "MP2": 1381.3, "CCSD(T)": 1382.5, "ZBL": 1530.2, "Kr–C": 1225.8, "Molière": 1685.0}, {"distance_Å": 0.8, "r²SCAN": 815.0, "LDA": 807.2, "PBE0": 815.0, "ωB97M-V": 816.8, "Hartree–Fock": 826.9, "MP2": 821.3, "CCSD(T)": 822.6, "ZBL": 917.4, "Kr–C": 714.3, "Molière": 981.6}, {"distance_Å": 0.9, "r²SCAN": 504.3, "LDA": 497.9, "PBE0": 504.4, "ωB97M-V": 505.7, "Hartree–Fock": 514.4, "MP2": 509.3, "CCSD(T)": 510.5, "ZBL": 567.7, "Kr–C": 427.6, "Molière": 581.0}, {"distance_Å": 1.0, "r²SCAN": 320.8, "LDA": 315.3, "PBE0": 320.8, "ωB97M-V": 321.9, "Hartree–Fock": 329.5, "MP2": 324.8, "CCSD(T)": 325.9, "ZBL": 360.9, "Kr–C": 260.9, "Molière": 348.2}, {"distance_Å": 1.1, "r²SCAN": 206.7, "LDA": 202.1, "PBE0": 206.8, "ωB97M-V": 207.7, "Hartree–Fock": 214.4, "MP2": 209.7, "CCSD(T)": 210.8, "ZBL": 235.0, "Kr–C": 161.6, "Molière": 210.8}, {"distance_Å": 1.2, "r²SCAN": 134.7, "LDA": 130.8, "PBE0": 134.8, "ωB97M-V": 135.6, "Hartree–Fock": 141.5, "MP2": 136.7, "CCSD(T)": 137.8, "ZBL": 156.2, "Kr–C": 101.2, "Molière": 128.7}, {"distance_Å": 1.3, "r²SCAN": 87.6, "LDA": 84.27, "PBE0": 87.77, "ωB97M-V": 88.78, "Hartree–Fock": 93.84, "MP2": 88.99, "CCSD(T)": 90.13, "ZBL": 105.9, "Kr–C": 63.89, "Molière": 79.11}, {"distance_Å": 1.4, "r²SCAN": 56.5, "LDA": 53.29, "PBE0": 56.59, "ωB97M-V": 57.45, "Hartree–Fock": 62.6, "MP2": 57.2, "CCSD(T)": 58.35, "ZBL": 73.07, "Kr–C": 40.64, "Molière": 48.92}, {"distance_Å": 1.5, "r²SCAN": 35.89, "LDA": 33.04, "PBE0": 35.98, "ωB97M-V": 36.74, "Hartree–Fock": 40.95, "MP2": 36.23, "CCSD(T)": 37.3, "ZBL": 51.2, "Kr–C": 25.99, "Molière": 30.41}, {"distance_Å": 1.6, "r²SCAN": 22.23, "LDA": 19.84, "PBE0": 22.4, "ωB97M-V": 23.08, "Hartree–Fock": 26.55, "MP2": 22.55, "CCSD(T)": 23.5, "ZBL": 36.39, "Kr–C": 16.71, "Molière": 18.98}, {"distance_Å": 1.8, "r²SCAN": 6.905, "LDA": 5.25, "PBE0": 7.105, "ωB97M-V": 7.674, "Hartree–Fock": 10.58, "MP2": 7.34, "CCSD(T)": 7.89, "ZBL": 19.05, "Kr–C": 6.987, "Molière": 7.483}, {"distance_Å": 2.0, "r²SCAN": 0.401, "LDA": -0.906, "PBE0": 0.622, "ωB97M-V": 1.085, "Hartree–Fock": 3.492, "MP2": 0.846, "CCSD(T)": 1.193, "ZBL": 10.36, "Kr–C": 2.959, "Molière": 2.987}, {"distance_Å": 2.2, "r²SCAN": -2.086, "LDA": -3.123, "PBE0": -1.867, "ωB97M-V": -1.493, "Hartree–Fock": 0.314, "MP2": -1.645, "CCSD(T)": -1.434, "ZBL": 5.799, "Kr–C": 1.266, "Molière": 1.204}, {"distance_Å": 2.4, "r²SCAN": -2.758, "LDA": -3.582, "PBE0": -2.553, "ωB97M-V": -2.244, "Hartree–Fock": -1.259, "MP2": -2.342, "CCSD(T)": -2.216, "ZBL": 3.315, "Kr–C": 0.546, "Molière": 0.49}], "closest_approach": {"about": "The turning point of a head-on collision with that energy in the centre-of-mass frame, by interpolating each method's energies.", "values": [{"energy_eV": 1, "distance_Å": {"r²SCAN": 1.971, "LDA": 1.915, "PBE0": 1.981, "ωB97M-V": 2.004, "Hartree–Fock": 2.143, "MP2": 1.992, "CCSD(T)": 2.01, "ZBL": 2.846, "Kr–C": 2.256, "Molière": 2.241}, "formulas'_errors_in_%_of_r²SCAN's_distance": {"ZBL": 44.4, "Kr–C": 14.5, "Molière": 13.7}, "of_the_methods_but_Hartree–Fock": {"spread_in_%_of_r²SCAN's_distance": 4.8, "against_ZBL": "all stop the atoms closer together"}}, {"energy_eV": 3, "distance_Å": {"r²SCAN": 1.897, "LDA": 1.854, "PBE0": 1.904, "ωB97M-V": 1.92, "Hartree–Fock": 2.023, "MP2": 1.911, "CCSD(T)": 1.925, "ZBL": 2.436, "Kr–C": 1.997, "Molière": 1.999}, "formulas'_errors_in_%_of_r²SCAN's_distance": {"ZBL": 28.4, "Kr–C": 5.3, "Molière": 5.4}, "of_the_methods_but_Hartree–Fock": {"spread_in_%_of_r²SCAN's_distance": 3.8, "against_ZBL": "all stop the atoms closer together"}}, {"energy_eV": 10, "distance_Å": {"r²SCAN": 1.743, "LDA": 1.714, "PBE0": 1.746, "ωB97M-V": 1.757, "Hartree–Fock": 1.812, "MP2": 1.75, "CCSD(T)": 1.761, "ZBL": 2.012, "Kr–C": 1.717, "Molière": 1.737}, "formulas'_errors_in_%_of_r²SCAN's_distance": {"ZBL": 15.4, "Kr–C": -1.5, "Molière": -0.3}, "of_the_methods_but_Hartree–Fock": {"spread_in_%_of_r²SCAN's_distance": 2.7, "against_ZBL": "all stop the atoms closer together"}}, {"energy_eV": 30, "distance_Å": {"r²SCAN": 1.538, "LDA": 1.52, "PBE0": 1.539, "ωB97M-V": 1.544, "Hartree–Fock": 1.572, "MP2": 1.541, "CCSD(T)": 1.548, "ZBL": 1.658, "Kr–C": 1.468, "Molière": 1.503}, "formulas'_errors_in_%_of_r²SCAN's_distance": {"ZBL": 7.8, "Kr–C": -4.6, "Molière": -2.3}, "of_the_methods_but_Hartree–Fock": {"spread_in_%_of_r²SCAN's_distance": 1.8, "against_ZBL": "all stop the atoms closer together"}}, {"energy_eV": 100, "distance_Å": {"r²SCAN": 1.269, "LDA": 1.261, "PBE0": 1.27, "ωB97M-V": 1.272, "Hartree–Fock": 1.284, "MP2": 1.273, "CCSD(T)": 1.276, "ZBL": 1.315, "Kr–C": 1.202, "Molière": 1.252}, "formulas'_errors_in_%_of_r²SCAN's_distance": {"ZBL": 3.6, "Kr–C": -5.3, "Molière": -1.4}, "of_the_methods_but_Hartree–Fock": {"spread_in_%_of_r²SCAN's_distance": 1.1, "against_ZBL": "all stop the atoms closer together"}}, {"energy_eV": 300, "distance_Å": {"r²SCAN": 1.015, "LDA": 1.011, "PBE0": 1.015, "ωB97M-V": 1.016, "Hartree–Fock": 1.022, "MP2": 1.018, "CCSD(T)": 1.019, "ZBL": 1.042, "Kr–C": 0.971, "Molière": 1.03}, "formulas'_errors_in_%_of_r²SCAN's_distance": {"ZBL": 2.7, "Kr–C": -4.3, "Molière": 1.4}, "of_the_methods_but_Hartree–Fock": {"spread_in_%_of_r²SCAN's_distance": 0.8, "against_ZBL": "all stop the atoms closer together"}}, {"energy_eV": 1000, "distance_Å": {"r²SCAN": 0.76, "LDA": 0.758, "PBE0": 0.76, "ωB97M-V": 0.76, "Hartree–Fock": 0.762, "MP2": 0.761, "CCSD(T)": 0.761, "ZBL": 0.783, "Kr–C": 0.737, "Molière": 0.797}, "formulas'_errors_in_%_of_r²SCAN's_distance": {"ZBL": 3.0, "Kr–C": -3.0, "Molière": 4.8}, "of_the_methods_but_Hartree–Fock": {"spread_in_%_of_r²SCAN's_distance": 0.4, "against_ZBL": "all stop the atoms closer together"}}, {"energy_eV": 3000, "distance_Å": {"r²SCAN": 0.56, "LDA": 0.559, "PBE0": 0.56, "ωB97M-V": 0.56, "Hartree–Fock": 0.56, "MP2": 0.561, "CCSD(T)": 0.561, "ZBL": 0.579, "Kr–C": 0.548, "Molière": 0.597}, "formulas'_errors_in_%_of_r²SCAN's_distance": {"ZBL": 3.4, "Kr–C": -2.0, "Molière": 6.7}, "of_the_methods_but_Hartree–Fock": {"spread_in_%_of_r²SCAN's_distance": 0.3, "against_ZBL": "all stop the atoms closer together"}}]}, "momentum_transfer_cross_section": {"about": "The classical scattering integral of 1 − cos θ over the impact area, at that energy in the centre-of-mass frame, by our own quadrature. A calculated curve counts only where it's positive, so the pair's attraction is left out. The nuclear stopping is the energy that the moving atom loses to one at rest, integrated over the impact area, and so is that area times half its loss in a head-on collision. It's for the elements' mean masses, and leaves out electronic stopping.", "values": [{"energy_eV": 100, "area_Å²": {"r²SCAN": 5.77, "LDA": 5.68, "PBE0": 5.77, "ωB97M-V": 5.79, "Hartree–Fock": 5.92, "MP2": 5.79, "CCSD(T)": 5.82, "ZBL": 6.23, "Kr–C": 5.11, "Molière": 5.47}, "formulas'_errors_in_%_of_r²SCAN's_area": {"ZBL": 8.0, "Kr–C": -11.3, "Molière": -5.1}, "nuclear_stopping": {"I on Os": {"energy_in_the_laboratory_eV": 167, "eV_Å²": {"r²SCAN": 461.0, "ZBL": 498.0}}, "Os on I": {"energy_in_the_laboratory_eV": 250, "eV_Å²": {"r²SCAN": 692.0, "ZBL": 747.0}}}}, {"energy_eV": 300, "area_Å²": {"r²SCAN": 3.8, "LDA": 3.76, "PBE0": 3.8, "ωB97M-V": 3.8, "Hartree–Fock": 3.85, "MP2": 3.82, "CCSD(T)": 3.83, "ZBL": 3.97, "Kr–C": 3.42, "Molière": 3.79}, "formulas'_errors_in_%_of_r²SCAN's_area": {"ZBL": 4.7, "Kr–C": -10.0, "Molière": -0.3}, "nuclear_stopping": {"I on Os": {"energy_in_the_laboratory_eV": 500, "eV_Å²": {"r²SCAN": 912.0, "ZBL": 954.0}}, "Os on I": {"energy_in_the_laboratory_eV": 750, "eV_Å²": {"r²SCAN": 1370.0, "ZBL": 1430.0}}}}, {"energy_eV": 1000, "area_Å²": {"r²SCAN": 2.19, "LDA": 2.17, "PBE0": 2.19, "ωB97M-V": 2.19, "Hartree–Fock": 2.2, "MP2": 2.2, "CCSD(T)": 2.2, "ZBL": 2.3, "Kr–C": 2.03, "Molière": 2.35}, "formulas'_errors_in_%_of_r²SCAN's_area": {"ZBL": 5.3, "Kr–C": -6.9, "Molière": 7.3}, "nuclear_stopping": {"I on Os": {"energy_in_the_laboratory_eV": 1667, "eV_Å²": {"r²SCAN": 1750.0, "ZBL": 1840.0}}, "Os on I": {"energy_in_the_laboratory_eV": 2499, "eV_Å²": {"r²SCAN": 2620.0, "ZBL": 2760.0}}}}, {"energy_eV": 3000, "area_Å²": {"r²SCAN": 1.23, "LDA": 1.23, "PBE0": 1.23, "ωB97M-V": 1.23, "Hartree–Fock": 1.23, "MP2": 1.23, "CCSD(T)": 1.23, "ZBL": 1.3, "Kr–C": 1.17, "Molière": 1.38}, "formulas'_errors_in_%_of_r²SCAN's_area": {"ZBL": 6.0, "Kr–C": -5.1, "Molière": 12.3}, "nuclear_stopping": {"I on Os": {"energy_in_the_laboratory_eV": 5001, "eV_Å²": {"r²SCAN": 2950.0, "ZBL": 3130.0}}, "Os on I": {"energy_in_the_laboratory_eV": 7497, "eV_Å²": {"r²SCAN": 4420.0, "ZBL": 4690.0}}}}]}, "electronic_states": {"about": "In r²SCAN. The screening is the energy as a share of the bare nuclei's repulsion. The spin is the excess of electrons with one spin over those with the other, or 2S. Where S² is well over S(S + 1), the determinant mixes several spin states, and its spin needn't be the true ground state's. Other methods' spins are given where their lowest configuration's differs. A dipole is positive if the second atom's end is. The next configuration's energy is over the lowest's, and is given only where one that was run lies within 1 eV. It has to differ in its numbers of σ, π, δ or φ electrons, or of doubly filled orbitals.", "values": [{"distance_Å": 0.4, "screening": 0.0594, "electrons": "45 σ, 52 π, 24 δ, 8 φ", "spin": 1, "S²": 0.76, "highest_filled_level_eV": -2.8, "dipole_D": 0.28, "next_configuration_eV": 0.26, "starts_tried": 6}, {"distance_Å": 0.45, "screening": 0.0464, "electrons": "45 σ, 52 π, 24 δ, 8 φ", "spin": 1, "S²": 0.75, "highest_filled_level_eV": -5.65, "dipole_D": 2.32, "starts_tried": 10}, {"distance_Å": 0.5, "screening": 0.0371, "electrons": "46 σ, 52 π, 24 δ, 7 φ", "spin": 1, "S²": 0.75, "highest_filled_level_eV": -6.31, "dipole_D": 0.63, "next_configuration_eV": 0.43, "starts_tried": 11}, {"distance_Å": 0.6, "screening": 0.0247, "electrons": "46 σ, 52 π, 24 δ, 7 φ", "spin": 1, "S²": 1.15, "highest_filled_level_eV": -1.9, "dipole_D": -1.6, "spin_in_other_methods": {"Hartree–Fock": 3}, "next_configuration_eV": 0.58, "starts_tried": 24}, {"distance_Å": 0.7, "screening": 0.0166, "electrons": "46 σ, 55 π, 24 δ, 4 φ", "spin": 1, "S²": 0.78, "highest_filled_level_eV": -3.13, "dipole_D": -4.65, "spin_in_other_methods": {"Hartree–Fock": 3}, "next_configuration_eV": 0.2, "starts_tried": 17}, {"distance_Å": 0.8, "screening": 0.0112, "electrons": "46 σ, 55 π, 24 δ, 4 φ", "spin": 1, "S²": 0.76, "highest_filled_level_eV": -3.81, "dipole_D": -4.58, "starts_tried": 13}, {"distance_Å": 0.9, "screening": 0.00783, "electrons": "46 σ, 55 π, 24 δ, 4 φ", "spin": 1, "S²": 0.76, "highest_filled_level_eV": -4.52, "dipole_D": -4.22, "starts_tried": 7}, {"distance_Å": 1.0, "screening": 0.00553, "electrons": "46 σ, 55 π, 24 δ, 4 φ", "spin": 1, "S²": 0.75, "highest_filled_level_eV": -4.77, "dipole_D": -3.13, "starts_tried": 6}, {"distance_Å": 1.1, "screening": 0.00392, "electrons": "46 σ, 55 π, 24 δ, 4 φ", "spin": 1, "S²": 0.76, "highest_filled_level_eV": -4.68, "dipole_D": -1.93, "starts_tried": 11}, {"distance_Å": 1.2, "screening": 0.00279, "electrons": "47 σ, 54 π, 24 δ, 4 φ", "spin": 3, "S²": 3.76, "highest_filled_level_eV": -4.43, "dipole_D": -2.06, "spin_in_other_methods": {"PBE0": 1, "ωB97M-V": 1, "Hartree–Fock": 1, "MP2": 1, "CCSD(T)": 1}, "next_configuration_eV": 0.04, "starts_tried": 15}, {"distance_Å": 1.3, "screening": 0.00196, "electrons": "47 σ, 54 π, 24 δ, 4 φ", "spin": 3, "S²": 3.76, "highest_filled_level_eV": -5.01, "dipole_D": -1.31, "next_configuration_eV": 0.55, "starts_tried": 17}, {"distance_Å": 1.4, "screening": 0.00136, "electrons": "48 σ, 53 π, 24 δ, 4 φ", "spin": 1, "S²": 0.76, "highest_filled_level_eV": -4.43, "dipole_D": -0.64, "starts_tried": 15}, {"distance_Å": 1.5, "screening": 0.000928, "electrons": "48 σ, 53 π, 24 δ, 4 φ", "spin": 1, "S²": 0.76, "highest_filled_level_eV": -4.38, "dipole_D": -0.44, "spin_in_other_methods": {"Hartree–Fock": 3}, "next_configuration_eV": 0.35, "starts_tried": 17}, {"distance_Å": 1.6, "screening": 0.000613, "electrons": "48 σ, 54 π, 23 δ, 4 φ", "spin": 3, "S²": 3.77, "highest_filled_level_eV": -4.98, "dipole_D": 0.37, "spin_in_other_methods": {"LDA": 1, "MP2": 1, "CCSD(T)": 1}, "next_configuration_eV": 0.17, "starts_tried": 18}, {"distance_Å": 1.8, "screening": 0.000214, "electrons": "48 σ, 54 π, 23 δ, 4 φ", "spin": 3, "S²": 3.78, "highest_filled_level_eV": -5.01, "dipole_D": 0.5, "starts_tried": 21}, {"distance_Å": 2.0, "screening": 1.38e-05, "electrons": "48 σ, 54 π, 23 δ, 4 φ", "spin": 3, "S²": 3.78, "highest_filled_level_eV": -4.77, "dipole_D": 0.63, "next_configuration_eV": 0.72, "starts_tried": 18}, {"distance_Å": 2.2, "screening": -7.91e-05, "electrons": "48 σ, 54 π, 23 δ, 4 φ", "spin": 3, "S²": 3.79, "highest_filled_level_eV": -4.72, "dipole_D": 0.92, "spin_in_other_methods": {"Hartree–Fock": 5}, "next_configuration_eV": 0.4, "starts_tried": 22}, {"distance_Å": 2.4, "screening": -0.000114, "electrons": "48 σ, 54 π, 23 δ, 4 φ", "spin": 3, "S²": 3.8, "highest_filled_level_eV": -4.78, "dipole_D": 1.41, "spin_in_other_methods": {"Hartree–Fock": 5}, "next_configuration_eV": 0.2, "starts_tried": 23}]}, "convergence_with_the_basis": [{"distance_Å": 0.6, "r²SCAN_eV": {"double_zeta": 2419.9, "triple_zeta": 2383.0, "quadruple_zeta": 2372.4}, "triple_over_quadruple_in_%": 0.4}, {"distance_Å": 1.0, "r²SCAN_eV": {"double_zeta": 326.9, "triple_zeta": 320.8, "quadruple_zeta": 318.6}, "triple_over_quadruple_in_%": 0.7}, {"distance_Å": 1.5, "r²SCAN_eV": {"double_zeta": 36.69, "triple_zeta": 35.89, "quadruple_zeta": 35.58}, "triple_over_quadruple_in_%": 0.9}, {"distance_Å": 1.8, "r²SCAN_eV": {"double_zeta": 7.111, "triple_zeta": 6.905, "quadruple_zeta": 6.8}, "triple_over_quadruple_in_%": 1.5}], "against_VASP": {"about": "How close VASP's PAW files can come. These are other runs than those above: r²SCAN without spin and with Fermi smearing of 0.3 eV, for the pair and its atoms, so that both codes treat spin and occupations alike. The values are free energies. VASP had its PBE-made files, a cubic box of 11 Å and the stated cutoff. Its error is against PySCF with all electrons, and includes those of its frozen cores, its overlapping spheres, its cutoff and its box, and that of PySCF's basis. The box's reached 3.5% in tests with Cs, at 3 eV. VASP's error is given as a percentage only where the all-electron repulsion is over 3 eV. A null is a run that didn't converge or finish, as VASP's may not where its spheres overlap far.", "values": [{"distance_Å": 1.1, "all_electrons_eV": 204.9, "VASP_eV": {"I and Os at 400 eV": 86.54, "I and Os_pv at 400 eV": 91.19, "I_sv_GW and Os_sv_GW at 900 eV": 227.4}, "error_in_%": {"I and Os at 400 eV": -57.8, "I and Os_pv at 400 eV": -55.5, "I_sv_GW and Os_sv_GW at 900 eV": 11.0}}, {"distance_Å": 1.2, "all_electrons_eV": 132.9, "VASP_eV": {"I and Os at 400 eV": 67.05, "I and Os_pv at 400 eV": 69.41, "I_sv_GW and Os_sv_GW at 900 eV": 143.1}, "error_in_%": {"I and Os at 400 eV": -49.6, "I and Os_pv at 400 eV": -47.8, "I_sv_GW and Os_sv_GW at 900 eV": 7.7}}, {"distance_Å": 1.3, "all_electrons_eV": 86.23, "VASP_eV": {"I and Os at 400 eV": 52.14, "I and Os_pv at 400 eV": 53.54, "I_sv_GW and Os_sv_GW at 900 eV": 90.5}, "error_in_%": {"I and Os at 400 eV": -39.5, "I and Os_pv at 400 eV": -37.9, "I_sv_GW and Os_sv_GW at 900 eV": 5.0}}, {"distance_Å": 1.4, "all_electrons_eV": 54.79, "VASP_eV": {"I and Os at 400 eV": 39.13, "I and Os_pv at 400 eV": 39.87, "I_sv_GW and Os_sv_GW at 900 eV": 56.88}, "error_in_%": {"I and Os at 400 eV": -28.6, "I and Os_pv at 400 eV": -27.2, "I_sv_GW and Os_sv_GW at 900 eV": 3.8}}, {"distance_Å": 1.5, "all_electrons_eV": 34.16, "VASP_eV": {"I and Os at 400 eV": 27.52, "I and Os_pv at 400 eV": 28.0, "I_sv_GW and Os_sv_GW at 900 eV": 35.19}, "error_in_%": {"I and Os at 400 eV": -19.4, "I and Os_pv at 400 eV": -18.0, "I_sv_GW and Os_sv_GW at 900 eV": 3.0}}, {"distance_Å": 1.6, "all_electrons_eV": 20.61, "VASP_eV": {"I and Os at 400 eV": 17.98, "I and Os_pv at 400 eV": 18.36, "I_sv_GW and Os_sv_GW at 900 eV": 21.08}, "error_in_%": {"I and Os at 400 eV": -12.8, "I and Os_pv at 400 eV": -10.9, "I_sv_GW and Os_sv_GW at 900 eV": 2.3}}, {"distance_Å": 1.8, "all_electrons_eV": 5.793, "VASP_eV": {"I and Os at 400 eV": 5.377, "I and Os_pv at 400 eV": 5.583, "I_sv_GW and Os_sv_GW at 900 eV": 5.832}, "error_in_%": {"I and Os at 400 eV": -7.2, "I and Os_pv at 400 eV": -3.6, "I_sv_GW and Os_sv_GW at 900 eV": 0.7}}, {"distance_Å": 2.0, "all_electrons_eV": -0.462, "VASP_eV": {"I and Os at 400 eV": -0.569, "I and Os_pv at 400 eV": -0.517, "I_sv_GW and Os_sv_GW at 900 eV": -0.498}}, {"distance_Å": 2.2, "all_electrons_eV": -2.815, "VASP_eV": {"I and Os at 400 eV": -2.851, "I and Os_pv at 400 eV": -2.845, "I_sv_GW and Os_sv_GW at 900 eV": -2.84}}, {"distance_Å": 2.4, "all_electrons_eV": -3.4, "VASP_eV": {"I and Os at 400 eV": -3.403, "I and Os_pv at 400 eV": -3.401, "I_sv_GW and Os_sv_GW at 900 eV": -3.408}}]}, "run_times": ["a free atom's levels in PySCF, in r²SCAN and then Hartree–Fock, to choose its frozen core, 2 runs (1 atoms): 10 to 20 s each on 16 vCPUs (AMD EPYC).", "all-electron runs of a free atom in PySCF: a search of its configurations in r²SCAN, and then LDA, PBE0, ωB97M-V, Hartree–Fock, MP2 and CCSD(T), 2 runs (1 atoms): 36 to 340 s each on 16 vCPUs (AMD EPYC, Intel Xeon).", "all-electron runs of the pair at each distance in PySCF: a search of its configurations in r²SCAN, and then LDA, PBE0, ωB97M-V, Hartree–Fock, MP2 and CCSD(T) (2 atoms): 7,277 s on 32 vCPUs (AMD EPYC).", "a search of the pair's configurations, in all-electron Hartree–Fock in PySCF (2 atoms): 4,098 s on 32 vCPUs (AMD EPYC).", "all-electron runs of a free atom in PySCF, from each high-spin filling of its s and d orbitals: r²SCAN, LDA, PBE0, ωB97M-V, Hartree–Fock, MP2 and CCSD(T) (1 atoms): 631 s on 16 vCPUs (AMD EPYC).", "all-electron r²SCAN single points without spin in PySCF, of the pair and its atoms (2 atoms): 520 s on 16 vCPUs (AMD EPYC)."]}